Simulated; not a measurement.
{"formula": "Ca3BCNCl2", "space_group": "Pnma", "property": "dielectric response", "method": {"name": "r²SCAN perturbation theory, at 0 K", "program": "dft", "known_error": "In our tests against measurements, in r²SCAN, electronic permittivities of main-group and closed-shell compounds were typically 4% too high (65 crystals), and static ones under 20 were 4% off (85, mostly measured at room temperature)."}, "notes": ["The indices and the reflectance, at normal incidence, hold well below the gap and above the vibrations, and the polarisability is by Clausius and Mossotti's relation. A single permittivity is a mean over directions, and the single index and the reflectance follow from the mean electronic permittivity. The principal indices are listed lowest first, and the birefringence is their spread.", "Tensors have x along a and y in the plane of a and b, and a Born tensor is that of the atom at its site's listed position, with a row for each direction of the field. An element's sites are numbered in the structure's order.", "The listed frequencies are harmonic, at Γ and transverse, with each degenerate set given once. Stability away from Γ wasn't calculated.", "The remaining notes are on the crystal's structure and ground state.", "The gap in r²SCAN is typically 20 to 30% too narrow, by our tests."], "structure": {"cell": {"a": 13.956, "b": 3.83, "c": 11.129}, "sites": [["Ca", "4c", 0.0978, 0.25, 0.1421], ["Ca", "4c", 0.3087, 0.25, 0.2968], ["Ca", "4c", 0.3647, 0.25, 0.9303], ["B", "4c", 0.2577, 0.25, 0.5971], ["C", "4c", 0.2981, 0.25, 0.7166], ["N", "4c", 0.2258, 0.25, 0.4824], ["Cl", "4c", 0.0593, 0.25, 0.8951], ["Cl", "4c", 0.4864, 0.25, 0.1403]], "relaxed_in": "r²SCAN", "starting_structure": "a calculated one from the Materials Project"}, "values": {"static_permittivity": 9.76, "electronic_permittivity": 4.01, "ionic_permittivity": 5.76, "refractive_index": 2.0, "principal_refractive_indices": [1.925, 1.959, 2.115], "birefringence": 0.189, "reflectance_below_the_gap": 0.111, "electronic_polarisability_Å3_per_formula_unit": 17.8, "static_permittivity_tensor": [[8.72, 0, 0], [0, 9.55, 0], [0, 0, 11.0]], "electronic_permittivity_tensor": [[3.71, 0, 0], [0, 3.84, 0], [0, 0, 4.47]], "born_charges_e": [{"site": "Ca1", "mean": 2.2, "tensor": [[2.28, 0, 0.16], [0, 2.43, 0], [0.11, 0, 1.88]]}, {"site": "Ca2", "mean": 2.28, "tensor": [[2.05, 0, 0.21], [0, 2.3, 0], [0.05, 0, 2.48]]}, {"site": "Ca3", "mean": 2.48, "tensor": [[2.27, 0, 0.17], [0, 2.39, 0], [-0.09, 0, 2.79]]}, {"site": "B", "mean": 0.72, "tensor": [[-0.15, 0, 1.04], [0, -0.66, 0], [1.34, 0, 2.95]]}, {"site": "C", "mean": -2.55, "tensor": [[-1.88, 0, -0.2], [0, -2.44, 0], [-0.35, 0, -3.34]]}, {"site": "N", "mean": -2.51, "tensor": [[-1.58, 0, -0.65], [0, -1.72, 0], [-0.8, 0, -4.22]]}, {"site": "Cl1", "mean": -1.3, "tensor": [[-1.41, 0, -0.04], [0, -1.34, 0], [0.03, 0, -1.15]]}, {"site": "Cl2", "mean": -1.32, "tensor": [[-1.58, 0, -0.15], [0, -0.96, 0], [-0.06, 0, -1.41]]}], "infrared_active_frequencies_cm-1": [68, 91, 116, 118, 131, 135, 137, 149, 153, 159, 167, 169, 177, 191, 192, 195, 215, 222, 227, 242, 273, 277, 304, 314, 320, 320, 328, 333, 373, 418, 597, 601, 609, 1015, 1016, 1555, 1620], "permittivity_that_each_adds": [0.13, 0.04, 0.3, 0.0, 0.02, 0.01, 0.27, 0.08, 0.13, 0.03, 0.15, 0.08, 0.13, 0.91, 0.08, 0.0, 0.27, 0.03, 0.23, 0.0, 0.04, 0.88, 0.19, 0.03, 0.04, 1.06, 0.14, 0.04, 0.24, 0.02, 0.01, 0.02, 0.03, 0.0, 0.0, 0.12, 0.01], "other_optical_frequencies_cm-1": [49, 61, 68, 70, 82, 93, 100, 112, 117, 118, 122, 124, 133, 136, 145, 152, 154, 158, 160, 160, 170, 171, 180, 182, 182, 186, 190, 203, 204, 218, 226, 233, 238, 267, 280, 293, 308, 319, 319, 320, 324, 333, 335, 335, 356, 395, 428, 598, 606, 608, 609, 609, 1015, 1016, 1554, 1617], "highest_polar_longitudinal_frequency_cm-1": 1626}, "ground_state": {"method": "r²SCAN", "program": "dft", "energy_above_hull_meV_per_atom": 0, "magnetic_order": "none"}, "notes_on_the_results": {"notes": ["Of the 5.76 that the ions add to the mean permittivity, 1.06 comes from the vibration at 320 cm⁻¹ (kinetic energy 26% C, 26% Ca, 25% N and 23% B), 0.91 from that at 191 cm⁻¹ (64% Cl and 35% Ca) and 0.88 from that at 277 cm⁻¹ (44% Ca, 22% N, 19% C and 15% B). The lowest vibration that adds 0.1 or more is at 68 cm⁻¹ (48% Ca and 47% Cl), and adds 0.13. The polar vibrations' mean frequency, weighted by what each adds and taken over inverse squares, is 189 cm⁻¹.", "The lowest optical vibration's kinetic energy is 64% Ca and 20% Cl, and the highest one's 68% B, 21% N and 11% C.", "The structure's symmetry forbids piezoelectricity."]}, "run_times": {"this_property": ["r²SCAN DFPT Γ-point phonons, permittivity and Born charges with their ground state (32 atoms, 24 k-points, 160-point k-mesh for the field's response in a reduced basis): 45 min on 16 vCPUs (Intel Xeon)."]}}